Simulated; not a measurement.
{"formula": "La3Rh7P2", "space_group": "Cmmm", "property": "optical response and colour of a metal", "method": {"name": "r²SCAN", "program": "dft", "known_error": "In our tests on 21 metals, its reflectance near 633 nm missed the measured one by 4 percentage points in the median, but by 19 to 28 in copper, TiN and AuAl₂, and in an earlier test by 38 in VN."}, "notes": ["The spectrum is that of independent particles, without local fields or spin–orbit coupling. The free electrons' damping isn't calculated, but taken as 0.1 eV. The transitions between bands are smeared by 0.1 eV, and their lifetimes, which would smooth peaks and dips, are left out.", "A reflectance is a flat surface's at normal incidence, and the colour is that of its mirror reflection in daylight. They and ε are means over polarisations. The film is free-standing and has that mean ε, and the sunlight is AM1.5G. The sphere is far smaller than the wavelength, and a value for a range is a mean over photon energy.", "r²SCAN misplaces the f levels of La, so the transitions from or to them are unreliable.", "The lowest plasmon is taken as the first energy at which ε₁ rises through zero with an ε₂ under 2, or under 5 if that zero is sharp. The strongest peak of energy loss can lie far higher. Over 8 eV ε₁ often grazes zero, so the plasmon can be many eV wide, and another zero could have counted. Its energy hasn't been tested against measurement."], "values": {"unscreened_plasma_energy_of_free_electrons_eV": 3.27, "least_unscreened_plasma_energy_over_polarisations_eV": 2.74, "polarisation_of_plasmon_and_onset": "along a", "lowest_plasmon_eV": 11.92, "interband_onset_eV": null, "reflectance_percent": {"450 nm": 52, "550 nm": 54, "633 nm": 58, "650 nm": 58}, "permittivity_at_633_nm": {"ε1": 0.19, "ε2": 27}, "interband_ε2": {"0.5 eV": 56, "0.75 eV": 31, "1 eV": 27, "1.25 eV": 33, "1.5 eV": 32, "2 eV": 25, "3 eV": 13, "5 eV": 8.4}, "colour_CIELAB": {"L*": 79, "a*": 1, "b*": 3, "C*": 3}, "sunlight_absorbed_by_an_opaque_piece_percent": 43, "daylight_through_a_10_nm_film_percent": 21, "width_of_hyperbolic_range_eV": 0.0, "absorption_of_a_small_sphere_in_water_um2_per_um3": {"400 to 700 nm": 15, "700 to 1350 nm": 4.1}, "mean_interband_ε2_from_800_to_2500_nm": 33}, "structure": {"cell": {"a": 4.082, "b": 25.729, "c": 4.121}, "sites": [["La", "2a", 0, 0, 0], ["La", "4i", 0, 0.1799, 0], ["Rh", "2c", 0.5, 0, 0.5], ["Rh", "4i", 0, 0.414, 0], ["Rh", "4j", 0, 0.0855, 0.5], ["Rh", "4j", 0, 0.2825, 0.5], ["P", "4j", 0, 0.3723, 0.5]], "relaxed_in": "r²SCAN", "starting_structure": "a guess, made by putting other elements into another crystal's structure, and relaxing or resizing it with learned potentials"}, "ground_state": {"method": "r²SCAN", "program": "dft", "energy_above_hull_meV_per_atom": 0, "magnetic_order": "none"}, "notes_on_the_results": {"notes": ["The free electrons' plasma energy is 3.27 eV (4.0 along a, 2.7 along b and 2.9 along c). The plasmon is given for light polarised along a, where the crystal conducts best. That polarisation's ε₁ first rises through zero at 0.86 eV, but with an ε₂ of 27 that is too damped to count as a plasmon. The lowest zero that is sharp, or has little loss, is the plasmon at 11.92 eV.", "Up to 8 eV, the mean ε₂ of the transitions between bands has a local peak of 33 at 1.3 eV. For light polarised along a, the ε₂ of the transitions between bands is already over 1 at 0.3 eV, the lowest energy that is looked at, so no onset is given. A clear window, in which it stays under 1 just above the plasmon, is looked for only where the plasmon lies under 5 eV.", "At 633 nm, by axis, ε is −2.3 + 21i along a, −1.3 + 33i along b and 4.1 + 26i along c. Depending on the polarisation, it reflects 56% along a, 62% along b and 55% along c, a contrast of 7 points.", "The absorption of a small sphere of it in water has no strong, clear peak between 0.5 and 5 eV, but rises to 58 μm² per μm³ by 5 eV. The sphere's plasmon needs ε₁ near −3.5 and a small ε₂.", "From 1.55 eV to 2.49 eV, ε₁ is negative for one polarisation and positive for another, and that is the widest of several such stretches. But to count as hyperbolic it has to be larger in size than ε₂ in both, and no such range is 0.05 eV wide. Within that stretch it comes nearest at 2.28 eV, where ε is −0.01 + 19i along a, −3.1 + 19i along b and 3.2 + 20i along c."]}, "run_times": {"this_property": ["r²SCAN single point with independent-particle optics (12 atoms, 432 k-points, 217 bands, k·p interpolation between the k-points): 93 s on 16 vCPUs (AMD EPYC)."]}}